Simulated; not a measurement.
{"formula": "Rb2AgPu3O12", "space_group": "R-3m", "property": "band gap", "method": {"name": "HSE06, without phonons or spin–orbit coupling", "program": "dft", "known_error": "We have no test on such magnets, and in our tests on four magnetic dioxides of actinides HSE06 missed the measured gap by 0.3 eV on average."}, "notes": ["The least direct gap is taken within one spin.", "Spin–orbit coupling, which is left out, splits a partly filled f shell, and may change this gap markedly.", "Coordinates of k are in the reciprocal axes of the conventional cell.", "The remaining notes are on the crystal's structure and ground state.", "A partly filled 5f shell has several states in r²SCAN, and a calculation can end in one that is up to 0.1 eV per atom above the lowest, with another gap and another ranking of the magnetic orders.", "r²SCAN puts the filled 5f levels of plutonium too high and the empty ones too low, so the real gap may be much wider than r²SCAN's, as it was by 1.5 to 2 eV in our tests of three dioxides.", "r²SCAN can choose the wrong magnetic order, or give one to a crystal that really has none."], "caution": "The crystal's structure or ground state is in some doubt; see the notes after the results.", "structure": {"cell": {"a": 7.977, "c": 17.003}, "sites": [["Rb", "6c", 0, 0, 0.3848], ["Ag", "3a", 0, 0, 0], ["Pu", "9d", 0.5, 0, 0.5], ["O", "18h", 0.1283, 0.8717, 0.1725], ["O", "18h", 0.159, 0.841, 0.9398]], "relaxed_in": "r²SCAN", "starting_structure": "a calculated one from the Alexandria database"}, "values": {"band_gap_eV": 2.15, "gap_type": "indirect", "valence_top_at": "zone-boundary point k = (0.5, 0, 0.5)", "conduction_bottom_at": "Γ", "least_direct_gap_eV": 2.23, "least_direct_gap_at": "Γ", "band_gap_with_spin_orbit_eV": null}, "ground_state": {"method": "r²SCAN", "program": "dft", "energy_above_hull_meV_per_atom": 56, "band_gap_eV": 1.03, "band_gap_with_spin_orbit_eV": 0.71, "magnetic_order": "ferrimagnetic", "kind_of_order_is_decided_in_this_method": false}, "notes_on_the_results": {"notes": ["Both edges belong to the majority spin.", "HSE06 with spin–orbit coupling isn't set up here for magnets. The change that the coupling makes in r²SCAN would leave a gap of 1.83 eV, but what it does to this partly filled shell there needn't hold in HSE06.", "The remaining notes are on the crystal's structure and ground state.", "The ground state's moments on plutonium are the spins alone, without the orbital moments that spin–orbit coupling brings. The real moments on plutonium, and their order, may be quite different, or they may vanish.", "The magnetic order is undecided, since the lowest states are too close to rank with confidence."]}, "run_times": {"this_property": ["HSE06 single point with band energies, 2 runs (18 atoms, 3×3×3 k-mesh, bands at 6 k-points, spin-polarised): 5.6 to 9.2 min each on 16 vCPUs (Intel Xeon).", "PBEsol+U single point, 2 runs (18 atoms, 2×2×2 k-mesh, spin-polarised): 32 to 35 s each on 4 vCPUs (Intel Xeon).", "PBEsol+U search for the lowest filling of the orbitals (18 atoms, 2×2×2 k-mesh, spin-polarised, light settings): 37 s on 4 vCPUs (Intel Xeon).", "Together these used 4.1 vCPU-hours."]}}